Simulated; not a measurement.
{"formula": "AgBO2", "space_group": "C2/m", "property": "infrared spectrum", "method": {"name": "r²SCAN, from the harmonic vibrations at Γ and the Born charges", "program": "dft", "known_error": "In our tests of r²SCAN on 200 measured infrared and Raman lines of 41 crystals, half of the frequencies were within 1.6% and nine in ten within 7%, soft ones worst, but no intensity was compared with a measurement."}, "notes": ["By symmetry, the optical modes are 7Ag + 5Bg, seen in Raman spectra alone; and 3Au + 6Bu, seen in infrared spectra alone.", "Only a few kinds of bond are examined in naming a mode's motion, so it may also stretch others.", "The lines are at their harmonic, transverse frequencies. Stability away from Γ wasn't calculated. Intensities are areas, averaged over directions and for a mole of the formula as it's written. A relative one has the largest as 100, and is null where symmetry forbids the line. Brackets give the direction of the field that is absorbed. Only the main shares of the kinetic energy are given.", "The remaining notes are on the crystal's structure and ground state.", "r²SCAN puts Cu's and Ag's filled d levels too high, so such a compound's gap is typically 0.8 to 1.5 eV too narrow, and can close."], "caution": "The crystal's structure or ground state is in some doubt; see the notes after the results.", "values": {"infrared_active_lines": 9, "strongest_line_cm-1": 840, "its_intensity_km_per_mol": 1360, "total_intensity_km_per_mol": 2627, "highest_polar_longitudinal_frequency_cm-1": 1154, "lines": [{"frequency_cm-1": 87, "symmetry": "Ag", "relative_intensity": null, "raman_active": true, "kinetic_energy": "Ag 74%, O 26%"}, {"frequency_cm-1": 90, "symmetry": "Bg", "relative_intensity": null, "raman_active": true, "kinetic_energy": "Ag 100%"}, {"frequency_cm-1": 97, "symmetry": "Au (∥ b)", "relative_intensity": 1, "raman_active": false, "kinetic_energy": "O 52%, Ag 28%, B 19%"}, {"frequency_cm-1": 116, "symmetry": "Bu (⊥ b)", "relative_intensity": 4, "raman_active": false, "kinetic_energy": "O 57%, Ag 28%, B 15%"}, {"frequency_cm-1": 120, "symmetry": "Ag", "relative_intensity": null, "raman_active": true, "kinetic_energy": "Ag 87%"}, {"frequency_cm-1": 241, "symmetry": "Ag", "relative_intensity": null, "raman_active": true, "kinetic_energy": "O 61%, Ag 38%"}, {"frequency_cm-1": 335, "symmetry": "Bu (⊥ b)", "relative_intensity": 7, "raman_active": false, "kinetic_energy": "O 54%, Ag 28%, B 17%"}, {"frequency_cm-1": 432, "symmetry": "Ag", "relative_intensity": null, "raman_active": true, "kinetic_energy": "O 100%"}, {"frequency_cm-1": 453, "symmetry": "Bu (⊥ b)", "relative_intensity": 1, "raman_active": false, "kinetic_energy": "O 99%"}, {"frequency_cm-1": 501, "symmetry": "Bg", "relative_intensity": null, "raman_active": true, "kinetic_energy": "O 60%, B 40%"}, {"frequency_cm-1": 525, "symmetry": "Bu (⊥ b)", "relative_intensity": 0, "raman_active": false, "kinetic_energy": "O 99%"}, {"frequency_cm-1": 544, "symmetry": "Bg", "relative_intensity": null, "raman_active": true, "kinetic_energy": "O 62%, B 38%"}, {"frequency_cm-1": 700, "symmetry": "Bg", "relative_intensity": null, "raman_active": true, "kinetic_energy": "B 62%, O 38%", "motion": "stretches B–O"}, {"frequency_cm-1": 736, "symmetry": "Bg", "relative_intensity": null, "raman_active": true, "kinetic_energy": "B 60%, O 40%", "motion": "stretches B–O"}, {"frequency_cm-1": 767, "symmetry": "Au (∥ b)", "relative_intensity": 0, "raman_active": false, "kinetic_energy": "O 100%"}, {"frequency_cm-1": 840, "symmetry": "Au (∥ b)", "relative_intensity": 100, "raman_active": false, "kinetic_energy": "B 73%, O 27%", "motion": "stretches B–O"}, {"frequency_cm-1": 865, "symmetry": "Ag", "relative_intensity": null, "raman_active": true, "kinetic_energy": "O 94%"}, {"frequency_cm-1": 915, "symmetry": "Ag", "relative_intensity": null, "raman_active": true, "kinetic_energy": "O 100%"}, {"frequency_cm-1": 1008, "symmetry": "Bu (⊥ b)", "relative_intensity": 31, "raman_active": false, "kinetic_energy": "B 77%, O 23%", "motion": "stretches B–O"}, {"frequency_cm-1": 1066, "symmetry": "Bu (⊥ b)", "relative_intensity": 49, "raman_active": false, "kinetic_energy": "B 74%, O 26%", "motion": "stretches B–O"}, {"frequency_cm-1": 1233, "symmetry": "Ag", "relative_intensity": null, "raman_active": true, "kinetic_energy": "B 94%", "motion": "stretches B–O"}]}, "structure": {"cell": {"a": 10.089, "b": 4.033, "c": 5.128, "beta": 109.94}, "sites": [["Ag", "4i", 0.1898, 0, 0.6272], ["B", "4g", 0, 0.2514, 0], ["O", "4i", 0.0215, 0, 0.2206], ["O", "4i", 0.3886, 0, 0.968]], "relaxed_in": "r²SCAN", "starting_structure": "a calculated one from the Alexandria database"}, "ground_state": {"method": "r²SCAN", "program": "dft", "energy_above_hull_meV_per_atom": 76, "magnetic_order": "none"}, "notes_on_the_results": {"notes": ["The Born charges, as means over directions and each element's atoms, are 1.21 for Ag, 2.20 for B and −1.71 for O. A line's dipole needn't follow from the mean Born charges, since their principal values run from 0.77 to 1.71 for Ag, from 1.56 to 3.16 for B and from −2.06 to −1.00 for O.", "The remaining notes are on the crystal's structure and ground state.", "Another structure of this formula, one from the Materials Project in space group Pbcn, lies 76 meV per atom below the crystal."]}, "run_times": {"this_property": ["r²SCAN DFPT Γ-point phonons, permittivity and Born charges with their ground state (8 atoms, 200 k-points, further k-points of its own for the field's response): 30 s on 16 vCPUs (Intel Xeon)."]}}